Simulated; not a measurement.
{"formula": "Tl2CuNbS4", "space_group": "Fddd", "property": "relaxed structure and formation energy", "method": {"name": "r²SCAN+rVV10", "program": "our DFT code", "known_error": "On compounds with a large volume per atom in our tests, it missed measured formation enthalpies by 0.06 eV per atom and volumes by 1.7% on average. Its competing phases and elements may have used any of our builds. Put on one zero, their energies agreed within 0.13 meV per atom in nine of ten, but about one magnetic run in fifty ended in another state."}, "notes": ["A learned potential took the relaxation's first steps, and DFT finished it. No distortion of lower symmetry was looked for, except any that an order of spins or orbitals brings, so the crystal may be unstable against one.", "The values with spin–orbit coupling rest on a further run, with no atom moved. All the others leave it out. In our tests on six compounds, our DFT code and VASP differed by 0.01 eV per atom on average in the coupling's effect on the formation energy.", "The hull is built from a list of measured and predicted phases of these elements, in the same method. Most of those were relaxed by a learned potential and then loosely by DFT, which in a few left the potential's cell as it was.", "In our tests the cohesive energies of 22 transition metals missed by 0.4 eV per atom on average, and a compound carries its elements' errors in proportion.", "Without spin–orbit coupling, which lowers free atoms of Tl, Pb, Bi and Po, the cohesive energy is too high.", "The formation energy is relative to hcp Tl, fcc Cu, bcc Nb and orthorhombic S₈.", "Our list of phases has no other structure of this formula, so none was compared.", "r²SCAN+rVV10 puts Cu's and Ag's filled d levels too high, so such a compound's gap is typically 0.6 to 1.1 eV too narrow, and can close."], "structure": {"origin_choice": 2, "cell": {"a": 5.549, "b": 12.903, "c": 22.633}, "sites": [["Tl", "16g", 0.125, 0.125, 0.447], ["Cu", "8a", 0.125, 0.125, 0.125], ["Nb", "8b", 0.125, 0.125, 0.625], ["S", "32h", 0.1191, 0.274, 0.9324]], "relaxed_in": "r²SCAN+rVV10", "before_relaxation": {"source": "a calculated one, made by putting other elements into a structure from the Materials Project or the Crystallography Open Database and relaxing it with the learned potential PET-OMat", "space_group": "Fddd", "origin_choice": 2, "cell": {"a": 5.596, "b": 13.444, "c": 23.04}, "sites": [["Tl", "16g", 0.125, 0.125, 0.4469], ["Cu", "8a", 0.125, 0.125, 0.125], ["Nb", "8b", 0.125, 0.125, 0.625], ["S", "32h", 0.1184, 0.2769, 0.9318]]}}, "values": {"formation_energy_eV_per_atom": -0.748, "energy_above_hull_meV_per_atom": 7, "cohesive_energy_eV_per_atom": 4.24, "band_gap_eV": 1.75, "gap_is_direct": false, "least_direct_gap_eV": 1.91, "density_g_per_cm3": 5.68, "volume_Å3_per_atom": 25.32, "magnetic_order": "none", "formation_energy_with_spin_orbit_eV_per_atom": -0.706, "band_gap_with_spin_orbit_eV": 1.68, "least_direct_gap_with_spin_orbit_eV": 1.85, "dimensions_of_bonding": 3, "is_polar": false, "nearest_neighbours_Å": {"Nb–S": 2.28, "Cu–S": 2.32, "Tl–S": 3.31}, "neighbours": {"Tl": "8 S at 3.31 to 3.50 Å", "Cu": "4 S at 2.32 Å and 2 Nb at 2.77 Å [CuS₄ tetrahedron, angles 105 to 112°]", "Nb": "4 S at 2.28 Å and 2 Cu at 2.77 Å [NbS₄ tetrahedron]", "S": "1 Nb at 2.28 Å, 1 Cu at 2.32 Å (Nb–S–Cu 74°) and 4 Tl at 3.31 to 3.50 Å"}, "shortest_distances_of_other_pairs_Å": {"Tl–Cu": 3.87, "Tl–Nb": 3.87}, "lowest_mixture_of_other_formulas": [{"formula": "Tl3Cu3Nb2S8", "space_group": "C2", "share_of_atoms": 0.667, "formation_energy_eV_per_atom": -0.747, "structure_is_from": "OQMD"}, {"formula": "Tl3NbS4", "space_group": "I-43m", "share_of_atoms": 0.333, "formation_energy_eV_per_atom": -0.772, "structure_is_from": "the Materials Project"}], "energy_above_that_mixture_meV_per_atom": 7}, "notes_on_the_results": {"notes": ["Through its 8 S, Tl shares faces with 2 Tl, edges with 6 Tl, 2 Cu and 3 Nb, and corners with 4 Tl, 4 Cu and 2 Nb. Through its 4 S, Cu shares edges with 4 Tl and 2 Nb, and corners with 8 Tl. Through its 4 S, Nb shares edges with 6 Tl and 2 Cu, and corners with 4 Tl.", "The relaxed crystal is itself among the listed phases, one built by analogy with a form of Rb₂CuNbS₄.", "No moments survive from a start with parallel spins.", "The band gap is indirect, from a point near k = (0.4, 0, 0) to a point near k = (0.11, 0, 0). The least direct gap lies at a point near k = (0.17, 0, 0). Here k is in the reciprocal axes of the conventional cell."]}, "run_times": {"relaxation_and_ground_state": ["The learned potential PET-MAD, first guess at the structure, which DFT may not use (16 atoms): 12 s on 4 vCPUs (Intel Xeon).", "Our DFT code, r²SCAN+rVV10 single point, 2 runs (16 atoms, 20 k-points): 8 s and 13 s (spin-polarised) on 4 vCPUs.", "Our DFT code, r²SCAN+rVV10 relaxation, 2 runs (16 atoms): 18 s (20 k-points, 6 steps) and 31 s (160 k-points, 2 steps) on 4 vCPUs (Intel Xeon 6975P-C).", "Our DFT code, r²SCAN+rVV10 single point with band energies, 4 runs (16 atoms, 20 k-points): from 12 s (bands at 22 k-points) to 25 s (bands at 28 k-points) on 4 vCPUs (Intel Xeon), summing to 66 s.", "Our DFT code, r²SCAN+rVV10+SOC single point with band energies (16 atoms, 20 k-points, bands at 14 k-points): 28 s on 4 vCPUs (Intel Xeon 6975P-C).", "Together these used 12 vCPU-minutes."]}}